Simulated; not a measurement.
{"subject": "Segregation of Al in place of Ru to the coincidence interface of RuAl(110) with O-terminated α-quartz SiO2(0001)", "series": ["Guests in place of Ru at the coincidence interface of RuAl(110) with O-terminated α-quartz SiO2(0001), in which the guest changes", "Al in place of Ru at the interfaces of RuAl (CsCl type), in which the other material or the faces that meet changes"], "method": "Plane-wave PAW r²SCAN, at a cutoff of 540 eV, with no spin–orbit coupling, zero-point energy or entropy. The periodic cell has 234 sites and one guest for every 1.26 nm² of the interface, 8.4 Å from its images. Its size is fixed, and its second interface, whose atoms are held, is 13.8 Å away across the RuAl. The learned potential PET-MAD proposed forms at the interface from 70 starts. r²SCAN relaxed 7 of those forms, mostly the likeliest to be lowest. The perfect crystal, in a cell of 128 sites, was searched likewise. A guest beside a vacancy wasn't tried, and a large one may lie lower there. Nor was it tried on the sites of the SiO2 or inside that, where it may lie lower. Relaxations ran to 0.015 eV/Å, looser than the program's default, on 3 k-points with a Gaussian smearing of 0.25 eV. Each energy is a single point on 19 k-points, at a smearing of 0.15 eV, with a search for lower electronic states, extrapolated to no smearing. In those the program solves a few k-points and interpolates to the rest, which isn't its default, and the search's trials take a coarser mesh. The other cells' meshes are about as dense. The other methods are such single points on r²SCAN's lowest structures, scaled to their own volume of RuAl: PBEsol (510 eV, lengths × 0.9975) and RPBE (510 eV, lengths × 1.0131). Neighbours are an element's atoms up to 1.25 times as far as its nearest. A segregation energy is a form's energy less that of the guest's lowest form in the perfect crystal, so a negative one means that the interface binds it. The perfect crystal's lowest form was also relaxed in r²SCAN in a cell of 432 sites. That changes its lowest energy by -0.13 eV in r²SCAN, and the segregation energies count from there. PBEsol and RPBE take r²SCAN's change. Whether the guest would dissolve or precipitate isn't tested.", "known_errors": "In our tests on 6 cases at interfaces, twice the area moved the lowest segregation energy by 0.04 eV on average (8% of the mean size, and at most 0.11 eV), and the change in the work of separation by 0.07 eV on average (8% of the mean size, and at most 0.18 eV). Harder searches on other potentials found a form over 0.05 eV lower, in the bulk or at the interface, in none of 20 random cases, and on the faces in 4 of 20. None of those tests had a compound wire or SiO2. ", "lab_check": "Too few measurements could be compared to pass or fail our segregation energies at interfaces. Against the only one, a loosely measured enthalpy at Al's interface with Al₂O₃, r²SCAN bound the guest too weakly, by 57% of the measured size.", "clean_interface": {"method": "r²SCAN", "surface_cells_of_wire_and_partner": [10, 6], "angle_between_their_shortest_lattice_vectors_deg": 0.0, "wire_strain_percent": 0, "partner_principal_strains_percent": [1.1, -1.0], "wire_thickness_A": 13.8, "partner_thickness_A": 10.7, "wire_atoms_in_a_full_layer": 20, "wire_atoms_added_at_the_interface": 12, "wires_outer_layers": [{"atoms": 12, "spacing_from_the_partners_first_layer_A": 1.12}], "pairs_across_the_interface": {"Al-O": {"shortest_A": 1.73, "within_2.24_A": {"pairs_per_nm2": 15.1, "mean_A": 1.89}}, "Al-Si": {"shortest_A": 2.64, "within_2.78_A": {"pairs_per_nm2": 0.8, "mean_A": 2.64}}, "Ru-O": {"shortest_A": 2.17, "within_2.54_A": {"pairs_per_nm2": 1.6, "mean_A": 2.18}}, "Ru-Si": {"shortest_A": 3.04, "within_3.08_A": {"pairs_per_nm2": 0.8, "mean_A": 3.04}}}, "work_of_separation_J_m2": 6.27, "parted_face": "The faces keep the interface's own arrangement or number of atoms, so they aren't both perfect.", "work_of_adhesion_against_a_perfect_face_J_m2": 5.44, "work_of_parting_one_layer_within_the_wire_J_m2": 3.55, "bonds_that_the_partners_bare_face_formed_A": {"O-O": [1.61, 1.61, 1.61, 1.61, 1.61, 1.62]}, "partner": "Every layer of it has distorted, by 0.17 to 1.03 Å.", "doubts": ["Some of these results are doubtful; see the notes after them."], "found_by": "learned potentials' searches over translations and the number of the wire's formula units, with the lowest forms relaxed in r²SCAN. The orientation and termination were chosen, and the interface was kept sharp.", "antisites": "The clean interface already has Ru on sites of the crystal's Al (2.4 to 2.6 Å from the plane). Sites here are named by their atoms in the clean cell. So a guest or vacancy in such an atom's place is really on the other sublattice, and its binding includes that antisite's removal, while the other element in its place restores the crystal's order.", "notes_on_the_results": {"doubts": ["It has an electronic state 0.10 eV a cell below the one in which it was relaxed."]}}, "doubts": ["Some of these results are doubtful; see the notes after them."], "in_the_perfect_crystal": [{"form": "in place of Ru", "r²SCAN": {"site_without_the_guest": {"neighbours": "8 Al at a mean 2.58 Å and 6 Ru at a mean 2.98 Å", "Voronoi_volume_A3": 13.3}, "guest_to_neighbours_A": {"Al": [2.72, 2.72, 2.72, 2.72, 2.72, 2.72, 2.72, 2.72], "Ru": [2.88, 2.88, 2.88, 2.88, 2.88, 2.88]}, "guest_Voronoi_volume_A3": 14.4, "largest_move_of_the_host_A": 0.14, "guest_Bader_charge_e": 0.66}}], "at_the_interface": [{"form": "in place of Ru, 0.8 Å from the plane (the roomiest site)", "such_places_per_nm2": 0.79, "r²SCAN": {"site_without_the_guest": {"neighbours": "1 O at a mean 2.17 Å, 3 Ru at a mean 2.59 Å and 5 Al at a mean 2.79 Å", "Voronoi_volume_A3": 15.2}, "guest_off_that_site_A": 0.34, "guest_to_neighbours_A": {"O": [1.72]}, "guest_Voronoi_volume_A3": 14.0, "largest_move_of_the_host_A": 0.84, "guest_Bader_charge_e": 1.97, "segregation_energy_eV": -2.06}}, {"form": "in place of Ru, 0.8 Å from the plane", "such_places_per_nm2": 0.79, "r²SCAN": {"site_without_the_guest": {"neighbours": "1 O at a mean 2.19 Å, 3 Ru at a mean 2.65 Å and 5 Al at a mean 2.63 Å", "Voronoi_volume_A3": 14.9}, "guest_to_neighbours_A": {"O": [1.8], "Ru": [2.42, 2.53, 2.54]}, "guest_Voronoi_volume_A3": 14.5, "largest_move_of_the_host_A": 0.97, "guest_Bader_charge_e": 1.98, "segregation_energy_eV": -2.01}}, {"form": "in place of Ru, 2.5 Å from the plane", "such_places_per_nm2": 0.79, "r²SCAN": {"site_without_the_guest": {"neighbours": "8 Ru at a mean 2.59 Å and 5 Al at a mean 3.13 Å", "Voronoi_volume_A3": 14.5}, "guest_to_neighbours_A": {"Ru": [2.47, 2.49, 2.55, 2.55, 2.63, 2.64, 2.66, 2.85], "Al": [2.92, 3.03, 3.07, 3.08, 3.43], "O": [3.36, 3.79]}, "guest_Voronoi_volume_A3": 14.6, "largest_move_of_the_host_A": 0.63, "guest_Bader_charge_e": 2.02, "segregation_energy_eV": -2.01}}, {"form": "in place of Ru, 2.6 Å from the plane", "such_places_per_nm2": 0.79, "r²SCAN": {"site_without_the_guest": {"neighbours": "7 Ru at a mean 2.59 Å, 5 Al at a mean 2.97 Å and 2 O at a mean 3.45 Å", "Voronoi_volume_A3": 14.8}, "guest_to_neighbours_A": {"Ru": [2.51, 2.52, 2.56, 2.58, 2.61, 2.69, 2.76], "Al": [2.91, 2.96, 2.99, 3.0, 3.03], "O": [3.28, 3.81]}, "guest_Voronoi_volume_A3": 15.2, "largest_move_of_the_host_A": 0.25, "guest_Bader_charge_e": 1.96, "segregation_energy_eV": -1.96}}, {"form": "in place of Ru, 2.4 Å from the plane", "such_places_per_nm2": 0.79, "r²SCAN": {"site_without_the_guest": {"neighbours": "8 Ru at a mean 2.61 Å and 4 Al at a mean 3.00 Å", "Voronoi_volume_A3": 14.6}, "guest_to_neighbours_A": {"Ru": [2.49, 2.51, 2.51, 2.52, 2.64, 2.66, 2.68, 2.83], "Al": [2.84, 2.97, 3.04, 3.05, 3.39]}, "guest_Voronoi_volume_A3": 14.5, "largest_move_of_the_host_A": 0.16, "guest_Bader_charge_e": 2.06, "segregation_energy_eV": -1.84}}, {"form": "in place of Ru, 2.6 Å from the plane", "such_places_per_nm2": 0.79, "r²SCAN": {"site_without_the_guest": {"neighbours": "7 Ru at a mean 2.60 Å, 5 Al at a mean 2.93 Å and 2 O at a mean 3.56 Å", "Voronoi_volume_A3": 14.3}, "guest_to_neighbours_A": {"Ru": [2.48, 2.52, 2.55, 2.59, 2.61, 2.62, 2.82], "Al": [2.82, 2.9, 2.92, 2.92, 3.08], "O": [3.35, 4.04]}, "guest_Voronoi_volume_A3": 14.6, "largest_move_of_the_host_A": 0.26, "guest_Bader_charge_e": 1.95, "segregation_energy_eV": -1.77}}, {"form": "in place of Ru, 2.6 Å from the plane (the tightest site)", "such_places_per_nm2": 0.79, "r²SCAN": {"site_without_the_guest": {"neighbours": "5 Al at a mean 2.58 Å and 8 Ru at a mean 2.82 Å", "Voronoi_volume_A3": 13.3}, "guest_to_neighbours_A": {"Ru": [2.51, 2.61, 2.63, 2.7, 2.75, 2.96, 3.04, 3.1], "Al": [2.57, 2.61, 2.69, 2.69, 2.82]}, "guest_Voronoi_volume_A3": 13.7, "largest_move_of_the_host_A": 0.15, "guest_Bader_charge_e": 1.7, "segregation_energy_eV": -0.32}}], "lowest_form": {"segregation_energy_eV": {"r²SCAN": -2.06, "PBEsol": -2.08, "RPBE": -2.14}, "agreement": "The methods agree on the sign. In r²SCAN, PBEsol and RPBE the interface binds the guest. They span 0.08 eV, or 4% of the largest."}, "cohesion": {"method": "The cell is parted between its two materials by 13 Å of vacuum, with a dipole correction, and relaxed. The change in the work of separation is the guest's energy on the faces less that in its lowest form at the interface (Rice and Wang's measure), so a positive one strengthens it and a negative one embrittles it. This is ideal brittle parting, with no plasticity, and it matters only as far as the guest gathers there. r²SCAN relaxed 4 of the potential's forms on the faces. The two materials stay joined at the cell's second interface.", "lab_check": "This sort missed its lab check, of the sign of a guest's effect on adhesion. With the guest in the lowest form that counted on either face, r²SCAN (in some cases r²SCAN+rVV10) had the right sign in 12 of 13 cases where it lowers a measured adhesion, and in 6 of 11 where it raises one (3 of 11 before we found values on oxides' faces unsound, and stopped counting them). With the guest kept on the wire's face those were 9 of 13 and 9 of 11. Most of the measurements are loose, and a bare face can be far more reactive than a real one.", "doubts": ["The bare oxygen-rich face is far more reactive than a real one, and the lowest way of pairing its oxygens wasn't searched for.", "Some of these results are doubtful; see the notes after them."], "with_the_guest_on_the_face_of_the_wire": {"form": "in place of Ru, 2.0 Å beneath the outermost plane of the face of RuAl", "r²SCAN": {"site_without_the_guest": {"neighbours": "7 Ru at a mean 2.63 Å and 5 Al at a mean 2.96 Å", "Voronoi_volume_A3": 15.6}, "guest_to_neighbours_A": {"Ru": [2.55, 2.55, 2.56, 2.58, 2.58, 2.58, 2.82], "Al": [3.0, 3.0, 3.01, 3.25, 3.25]}, "guest_Voronoi_volume_A3": 17.9, "largest_move_of_the_host_A": 0.57, "guest_Bader_charge_e": 1.91, "change_in_work_function_eV": 0.03, "segregation_energy_eV": -1.95}, "change_in_work_of_separation_eV_per_guest": {"r²SCAN": 0.12, "PBEsol": 0.33, "RPBE": 0.4}, "at_this_coverage": {"r²SCAN": {"J_m2": 0.02, "percent_of_the_clean_work": 0.2}}, "agreement": "The methods agree on the sign. In r²SCAN, PBEsol and RPBE it raises the work of this parting, which may not be the easiest. They span 0.28 eV, or 70% of the largest."}, "with_the_guest_on_the_face_of_the_other_material": "No value is given. That parting may be the easier one.", "notes_on_the_results": {"doubts": ["In r²SCAN and RPBE, on the faces, the cell without the guest is magnetic, which may be an artefact.", "The clean RuAl parts more easily within itself, so this isn't where the joint would break, and its own atoms may also gain by staying on the other face.", "So its faces are metastable, and the value of a guest that disturbs them is unsure by up to about 1.3 eV."]}}, "structure": {"about": "The lowest form at the interface, relaxed in r²SCAN, in Å, from the guest outwards. The interface is normal to z.", "cell": [[0.0, 8.436, 0.0], [-14.914, 0.0, 0.0], [-0.48, -0.466, 24.499]], "atoms": "Al 0.00 0.00 0.00; O -0.57 0.27 1.60; Ru -0.06 -1.99 -1.39; Ru 1.91 0.03 -1.60; Al -1.71 -0.06 -1.89; Al 1.46 2.23 0.09; Ru -0.08 1.97 -1.80; Al 1.81 -2.23 0.37; Si -1.64 -0.48 2.50; O 0.19 2.84 1.40; Al -1.37 2.90 0.26; Al -1.84 -2.69 0.28; O -2.58 -1.43 1.51; Ru 0.11 -0.09 -3.72; O 3.21 -1.50 1.42; O -0.82 -1.35 3.57; Ru -2.94 2.09 -1.64; O 2.67 0.60 3.02; Ru 3.04 -2.20 -1.82; O -2.59 0.60 3.23; Ru -3.13 -2.14 -1.77; Al -4.05 -1.17 0.31; Ru 3.12 2.22 -1.86; O 1.78 -3.52 1.63; Si 3.80 -0.33 2.38; Al -1.47 -2.13 -3.87; Si 0.96 3.83 2.47; Al 1.52 2.02 -3.91; Al -1.52 2.00 -3.94; Al 1.48 -2.20 -3.85; Al 4.51 -1.33 0.07; Ru -1.31 -4.15 -1.84; Ru 1.32 4.23 -1.78; Ru 4.49 0.12 -1.93; O 4.72 0.34 1.22; O -2.25 -4.18 1.34; Ru 3.02 -0.08 -3.91; Al -4.52 0.12 -2.00; Ru -2.98 -0.06 -3.96; Al -4.60 1.84 0.28; O 1.97 3.04 3.48; Ru 3.10 3.96 0.06; Si -0.12 -2.58 4.34; O -4.90 0.15 1.23; Al 4.68 1.93 0.30; O -0.14 -3.86 3.37; O -0.85 1.85 4.78; Si 2.56 1.73 4.19; Si -2.39 1.79 4.31; O 1.40 -2.24 4.77; O -4.49 2.84 1.70; O -2.80 3.22 3.69; Ru 0.00 4.09 -3.94; O 1.59 1.21 5.38; Si -3.50 3.87 2.39; O 4.73 -0.95 3.54; O -4.34 -3.26 2.87; Al -1.41 -0.07 -5.99; Si 0.13 1.49 6.00; Al 1.48 -0.08 -6.03; Al -4.45 2.08 -3.90; Al -4.43 4.10 -1.79; Ru 0.04 2.04 -6.00; O -3.39 -2.03 4.97; Ru 0.03 -2.22 -5.96; Ru -5.78 -2.09 -1.71; Ru 2.96 4.16 -3.83; Al -4.47 -2.14 -4.02; Al 4.53 -2.19 -3.93; Ru -2.91 4.16 -3.88; Al 4.54 2.10 -4.01; O -0.99 -2.91 5.66; O -5.32 -0.93 3.58; Si -6.09 -0.27 2.32; Al 4.73 -4.18 -1.80; O 4.04 1.96 4.79; Ru 6.03 -2.06 -1.73; Ru -6.05 2.15 -1.69; O -3.30 1.48 5.60; O 5.94 2.66 1.49; Ru 6.06 2.10 -1.87; Si -4.74 -2.32 4.13; O -0.40 0.16 6.76; Si 2.55 -2.66 5.84; O 5.38 -3.42 2.86; Ru 3.01 2.02 -6.00; Ru -2.96 2.04 -6.03; Si 5.15 -2.40 4.13; Ru 3.01 -2.16 -5.99; Ru -2.93 -2.17 -6.03; O 3.95 -2.94 5.07; Si -2.48 -2.59 6.17; Ru -6.00 -0.02 -3.96; Ru 6.02 -0.06 -3.94; O -7.10 -1.30 1.65; Al -1.49 4.14 -6.07; Al 1.57 4.14 -6.05; O -6.87 1.04 2.86; Al -4.48 -0.06 -6.04; O 2.69 -1.44 6.90; O 0.18 2.72 7.05; Al 4.54 -0.06 -6.05; Al -7.39 -0.05 -1.79; Al -7.36 -2.33 0.25; O -2.42 -1.47 7.33; Al 7.35 2.80 0.15; Si 6.47 3.95 2.35; O -5.81 2.13 5.00; Si -4.81 1.59 6.14; Si 5.17 1.50 5.87; O 2.15 -4.03 6.60; Si -1.39 -0.38 7.92; Ru 0.03 -0.07 -8.11; O 4.76 0.12 6.61; Ru -5.87 4.18 -3.97; O -5.85 -2.99 5.11; Ru 6.00 4.20 -3.96; O -3.12 -3.96 6.72; O 6.58 1.30 5.10; O -5.26 0.13 6.63; O 6.52 -2.25 4.94; O -7.43 -3.97 1.17; Si -7.17 1.94 4.17; Al -1.46 2.04 -8.14; Al 1.54 2.03 -8.14; Al -1.42 -2.19 -8.13; Si 3.69 -0.45 7.70; Al 1.50 -2.18 -8.14; Al -4.43 4.16 -6.08; Ru -2.95 -0.08 -8.09; Al 4.49 4.16 -6.06; Al -7.35 -4.10 -2.02; Ru 3.04 -0.09 -8.12; Si 1.16 3.81 7.73; Ru -5.93 2.06 -6.06; Al 7.53 -2.15 -3.92; Al 7.52 2.10 -4.00; Ru -5.94 -2.17 -6.08; Ru 6.00 -2.16 -6.04; Ru 6.01 2.05 -6.07; O 7.26 3.40 3.65; O -2.25 0.83 8.54; O 2.91 0.80 8.36; O 0.30 -3.41 8.34; Ru 0.06 4.14 -8.15; O 5.28 2.65 6.99; O -0.53 -1.05 9.10; O -4.84 2.61 7.40; Al -4.44 2.04 -8.15; Al 4.47 2.05 -8.15; Al -4.43 -2.18 -8.16; Al 4.53 -2.19 -8.17; Ru -2.94 4.15 -8.16; Ru 3.00 4.16 -8.15; Si -3.93 3.82 7.95; O 1.97 3.12 8.93; Al 7.49 -0.05 -6.11; Si -7.22 -2.77 5.93; Si 0.02 -2.48 9.63; Si -6.19 -0.49 7.78; O 4.37 -1.26 8.91; O -2.86 3.31 9.05; Si 2.53 1.76 9.60; Ru -5.93 -0.08 -8.16; Ru 5.97 -0.05 -8.18; O -7.03 -1.70 7.13; Si -2.36 1.94 9.69; Al -1.55 -0.02 -10.14; Al 1.63 -0.04 -10.15; Ru 0.05 2.01 -10.28; O -5.25 -0.98 9.01; Al 7.50 4.17 -6.04; O -4.87 -3.52 8.64; O 5.38 -3.53 8.35; Si 6.25 3.71 7.73; Ru 0.02 -2.11 -10.40; O 7.28 -4.17 6.61; O 1.48 0.98 10.58; O 1.32 -2.19 10.55; O -1.05 2.08 10.62; Ru -2.89 -2.22 -10.26; Ru -5.95 4.16 -8.15; Ru 3.00 -2.19 -10.27; Ru 6.01 4.14 -8.15; Ru -2.99 2.09 -10.32; Ru 3.02 2.04 -10.32; O -7.17 0.63 8.38; Al -4.38 -0.10 -10.17; Al -1.38 4.14 -10.20; O -1.07 -3.21 10.58; Si 5.06 -2.54 9.59; Si -4.93 -2.36 9.75; Al 1.52 4.13 -10.30; Al 4.50 -0.08 -10.30; Al 7.45 -2.17 -8.16; Al 7.51 2.03 -8.19; O 3.73 2.18 10.62; O -3.41 1.46 10.88; O -3.65 -2.30 10.76; O 7.06 3.05 8.93; Al 4.49 4.15 -10.20; Al -4.51 4.19 -10.19; O 4.16 -3.32 10.73; Ru 5.96 2.05 -10.28; Ru -5.89 1.99 -10.35; Ru 0.03 -0.22 -12.07; Ru -5.98 -2.16 -10.28; Ru 6.02 -2.20 -10.36; Si -7.33 1.68 9.60; O -6.00 2.03 10.46; Ru 2.22 -0.54 12.04; Al 1.02 1.74 12.17; O 6.33 -1.99 10.44; Al -2.13 -2.67 11.94; Al -1.86 1.43 12.22; O 6.52 1.08 10.67; Al 1.18 -2.94 12.19; Ru -2.97 -0.07 -12.25; Al 7.42 -0.05 -10.22; Ru -0.59 3.68 12.12; O -6.09 -2.76 10.86; Al 4.03 1.30 12.18; Ru 2.78 3.62 12.10; Al -5.00 1.49 11.88; Al -4.40 -2.23 -12.15; Ru -2.99 4.02 -12.16; Al 4.44 -1.91 -12.24; Ru 5.72 -0.56 12.06; Al 7.51 4.14 -10.26; Ru -5.91 -0.11 -12.16; Ru 5.43 3.76 12.21; Al 7.10 -2.75 11.92; Ru -6.34 3.65 12.15; Al 7.41 2.19 -12.20"}, "notes_on_the_results": {"doubts": ["In r²SCAN and RPBE, at the interface, the cell without the guest is magnetic, which may be an artefact."]}, "run_times": ["relaxations with the learned potential PET-MAD, which propose the guest's sites, 3 runs (128 to 234 atoms): 125 to 991 s each on 16 vCPUs (AMD EPYC, Intel Xeon).", "r²SCAN relaxation, 3 runs (128 atoms): 70 to 198 s each on 8 vCPUs (AMD EPYC).", "r²SCAN single point, with a search for lower electronic states, in the DFT code, 10 runs (128 to 432 atoms): 33 to 209 s each on one H100.", "r²SCAN single point, with a search for lower electronic states, in the DFT code, 2 runs (128 atoms): 28 to 37 s each on one H200.", "PBEsol stresses of the perfect crystal, for its lattice, in the DFT code (2 atoms): 5 s on 16 vCPUs (AMD EPYC).", "PBEsol single point, with a search for lower electronic states, in the DFT code, 2 runs (128 atoms): 22 to 25 s each on one H200.", "RPBE stresses of the perfect crystal, for its lattice, in the DFT code (2 atoms): 5 s on 16 vCPUs (AMD EPYC).", "RPBE single point, with a search for lower electronic states, in the DFT code, 2 runs (128 atoms): 24 to 26 s each on one H200.", "r²SCAN relaxation, 11 runs (234 atoms): 197 to 863 s each on 16 vCPUs (AMD EPYC, Intel Xeon).", "r²SCAN single point, with a search for lower electronic states, in the DFT code, 8 runs (234 atoms): 1,563 to 4,451 s each on 32 vCPUs (AMD EPYC, Intel Xeon).", "PBEsol single point, with a search for lower electronic states, in the DFT code, 2 runs (234 atoms): 530 to 1,562 s each on 32 vCPUs (Intel Xeon).", "RPBE single point, with a search for lower electronic states, in the DFT code, 2 runs (234 atoms): 902 to 955 s each on 32 vCPUs (AMD EPYC, Intel Xeon).", "r²SCAN relaxation, in which at least one calculation stopped for want of memory: 857 s on 16 vCPUs (AMD EPYC).", "r²SCAN relaxation (234 atoms): 1,301 s on 32 vCPUs (Intel Xeon).", "r²SCAN relaxation, 9 runs (234 to 432 atoms): 12 to 123 s each on one H100.", "PBEsol single point, with a search for lower electronic states, in the DFT code, 3 runs (234 atoms): 54 to 66 s each on one H100.", "RPBE single point, with a search for lower electronic states, in the DFT code, 3 runs (234 atoms): 64 to 73 s each on one H100."]}